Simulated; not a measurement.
{"reaction": "IrCp(CO)(NH3) → IrCp(CO) + NH3", "what": "Loss of NH3 from ammine(carbonyl)(cyclopentadienyl)iridium as a neutral molecule, in the gas", "ligands": {"Cp": "cyclopentadienyl", "CO": "carbonyl", "NH3": "ammine"}, "about": "Each species is calculated as one uncharged molecule in vacuum, in its lowest form found, whatever its form in a real solid, liquid or vapour. Molecules are chosen to fill series, and some have never been made.", "series": ["Loss of NH3 from MCp(CO)(NH3) as a neutral molecule, in the gas", "Loss of L from IrCp(CO)L as a neutral molecule, in the gas"], "method": {"program": "The DFT code, in Gaussian basis sets, with all electrons and scalar relativity (X2C).", "structures": "Shapes, conformers and spins were searched with the learned potential OrbMol-v2. The lowest few of each spin were then relaxed in PBE0-D3(BJ), which also gave the harmonic vibrations. That used x2c-TZVPPall on C and H, and the energies' basis on other atoms.", "energies": "Single points on those structures, each with a search for lower electronic states, in x2c-TZVPPall (quadruple zeta from K on) with added diffuse functions, and with no counterpoise correction. Open shells are unrestricted, and so is a singlet where that lowers it. Each species has the spin that is lowest in ωB97M-V, which is the main method. ωB97M(2) is a double hybrid. Its second-order term can fail badly for a partly filled d shell, above all in the first row.", "CCSD(T)": "On restricted Hartree–Fock orbitals, in x2c-TZVPPall, plus MP2's change on going to x2c-QZVPPall with added diffuse functions. Hf to Hg instead have cc-pwCVTZ-PP and cc-pwCVQZ-PP, with core potentials. The valence is correlated, with any shells just under it, and the rest is frozen. It isn't extrapolated to a complete basis.", "thermal_terms": "An ideal gas at 1 bar, of rigid rotors with PBE0-D3(BJ)'s unscaled harmonic vibrations. The entropy of modes under about 100 cm⁻¹ is damped by Grimme's formula. Only one conformer counts, so entropies and free energies of floppy molecules are rough. All the methods share these terms, and the spin–orbit shift.", "charges_and_bond_orders": "Intrinsic charges and spin populations come from the DFT code's own form of intrinsic atomic orbitals, and bond orders are Wiberg–Mayer indices in similar orbitals.", "spin_orbit_coupling": "Its shift is that of self-consistent two-component PBE0, in a triple-zeta basis with spin–orbit core potentials on heavy atoms. A light degenerate radical has its first-order lowering instead, and a free F, Cl or Br atom has its hydride's shift plus that lowering (an atom's from the DFT code's built-in PBE atom)."}, "check_against_measurements": "This reaction counts as unchecked, as the check had too few cases like it. On 25 measured binding enthalpies of neutral ligands (mostly CO on transition metals, and amines and ethers on group 13), ωB97M-V is off by a mean of 13 kJ/mol (12%), and misses the marks that were set beforehand.", "check_of_the_search": "Of 139 random reactions that were searched again, with 2.5 times the effort and other random starts, 0 of 263 species and 2 of 32 saddles came out over 4 kJ/mol lower. The largest fall in a barrier was 41 kJ/mol (13%). The reaction enthalpies moved by a mean of 0.1 kJ/mol (0.04%). That leaves out 1 whose repeat hadn't ended.", "doubts": ["Some of these results are doubtful; see the notes after them."], "products_less_reactants": {"enthalpy_at_298_K_kJ_per_mol": {"ωB97M-V": 145.9, "PBE0-D3(BJ)": 146.4, "r²SCAN-D4": 136.1, "ωB97M(2)": 164.5, "CCSD(T)": 155.6}, "agreement": "The 5 values agree on its sign. They span 28 kJ/mol, or 19% of ωB97M-V's.", "its_parts_kJ_per_mol": {"ωB97M-V electronic energy": 164.7, "spin–orbit shift": -7.9, "PBE0-D3(BJ) zero-point energy": -14.4, "heating to 298 K": 3.5}, "PBE0-D3(BJ)_entropy_at_298_K_J_per_mol_K": 156, "ωB97M-V_Gibbs_energy_at_1_bar_kJ_per_mol": {"298 K": 99, "500 K": 67, "700 K": 34}, "D3(BJ)_dispersion's_part_of_PBE0's_value_kJ_per_mol": 9.9}, "the_broken_bond_in_PBE0-D3(BJ)": {"ligand": "NH3", "distances_Å": {"Ir–N": 2.123}, "bond_order": 0.44, "relaxed_force_constant_N_per_m": 180, "ligand's_intrinsic_charge_e": 0.27, "ligand's_Bader_charge_e": 0.2, "electronic_energy_to_part_the_unrelaxed_fragments_kJ_per_mol": 181, "their_relaxation_afterwards_kJ_per_mol": {"the rest": -16, "the ligand": 0}}, "ceilings_on_the_rate": {"method": "A rough ceiling, as no path was searched: the equilibrium constant, times the rate at which the two products would rejoin if every collision of hard spheres 5 Å across did so, and at most kT/h. A barrier to rejoining, a change of spin or the need to line up makes the real rate lower, perhaps by powers of ten. It's the forward rate alone, in the high-pressure limit, so a small molecule at a reactor's pressure can be far slower, and a surface far faster. The rates aren't checked against measurements, and an error of 10 kJ/mol changes one 8-fold at 300 °C. The methods share their entropies, whose error can be tenfold too, and isn't in the spread.", "200 °C": {"log10_of_the_rate_per_s": {"ωB97M-V": 2.1, "PBE0-D3(BJ)": 2.1, "r²SCAN-D4": 3.2, "ωB97M(2)": 0.1, "CCSD(T)": 1.1}, "spread_across_methods_in_powers_of_ten": 3.1, "in_ωB97M-V": {"set_by": "the products' parting", "ΔH_kJ_per_mol": 145, "log10_of_the_prefactor_of_exp(−ΔH/RT)_per_s": 18.2}}, "300 °C": {"log10_of_the_rate_per_s": {"ωB97M-V": 4.9, "PBE0-D3(BJ)": 4.9, "r²SCAN-D4": 5.8, "ωB97M(2)": 3.2, "CCSD(T)": 4.1}, "spread_across_methods_in_powers_of_ten": 2.6, "in_ωB97M-V": {"set_by": "the products' parting", "ΔH_kJ_per_mol": 144, "log10_of_the_prefactor_of_exp(−ΔH/RT)_per_s": 18.1}}, "400 °C": {"log10_of_the_rate_per_s": {"ωB97M-V": 6.9, "PBE0-D3(BJ)": 6.9, "r²SCAN-D4": 7.7, "ωB97M(2)": 5.5, "CCSD(T)": 6.1}, "spread_across_methods_in_powers_of_ten": 2.2, "in_ωB97M-V": {"set_by": "the products' parting", "ΔH_kJ_per_mol": 143, "log10_of_the_prefactor_of_exp(−ΔH/RT)_per_s": 18.0}}}, "species": [{"species": "IrCp(CO)(NH3)", "name": "ammine(carbonyl)(cyclopentadienyl)iridium", "formula": "C6H8IrNO", "spin": "singlet", "spins_tried": ["singlet", "triplet"], "starts_relaxed": {"by the learned potential": 30, "by DFT, until clearly higher": 4}, "in_PBE0-D3(BJ)": {"bonds_to_the_centre": [{"ligand": "Cp", "count": 1, "binds": "by 5 of its 5 possible donor atoms", "distances_Å": {"Ir–C": [2.175, 2.179, 2.284, 2.305, 2.306]}, "sum_of_those_bonds'_orders": 1.31, "ligand's_intrinsic_charge_e": -0.5}, {"ligand": "CO", "count": 1, "distances_Å": {"Ir–C": 1.806}, "bond_order": 1.37, "relaxed_force_constant_N_per_m": 493, "ligand's_intrinsic_charge_e": -0.28}, {"ligand": "NH3", "count": 1, "distances_Å": {"Ir–N": 2.123}, "bond_order": 0.44, "relaxed_force_constant_N_per_m": 180, "ligand's_intrinsic_charge_e": 0.27}], "angles_degrees": {"C–Ir–Cp": [140], "C–Ir–N": [88], "Cp–Ir–N": [131]}, "centre's_charge_e": {"intrinsic": 0.51, "Bader": 0.45}, "dipole_moment_D": 4.96, "highest_filled_level_eV": -4.62, "orbital_gap_eV": 3.67, "zero_point_energy_kJ_per_mol": 346.9, "entropy_at_298_K_J_per_mol_K": 413, "strongest_harmonic_infrared_bands_[cm⁻¹,km/mol]": [[783, 56], [1252, 111], [2019, 1102], [3602, 37], [3612, 32]], "atoms_Å": "Ir 0.000 0.000 0.000; C -1.545 -1.425 0.559; C -0.291 -2.121 0.404; C 0.582 -1.702 1.442; C -0.114 -0.696 2.173; C -1.449 -0.580 1.697; H -2.425 -1.581 -0.045; H -0.081 -2.877 -0.335; H 1.583 -2.055 1.627; H 0.295 -0.145 3.008; H -2.224 0.049 2.102; C -0.061 0.347 -1.771; O -0.075 0.611 -2.903; N 1.074 1.812 0.260; H 0.517 2.495 0.759; H 1.929 1.656 0.780; H 1.333 2.223 -0.628"}}, {"species": "IrCp(CO)", "name": "carbonyl(cyclopentadienyl)iridium", "formula": "C6H5IrO", "spin": "triplet", "⟨S²⟩_in_ωB97M-V": 2.006, "spins_tried": ["singlet", "triplet"], "electronic_energies_of_other_low_spins_over_this_one_kJ_per_mol": {"broken-symmetry singlet (a mixture of spins, with ⟨S²⟩ = 0.63 in ωB97M-V)": {"ωB97M-V": 8.4, "PBE0-D3(BJ)": 7.5, "r²SCAN-D4": 9.2, "ωB97M(2)": 5.5}}, "starts_relaxed": {"by the learned potential": 82, "by DFT, until clearly higher": 2}, "in_PBE0-D3(BJ)": {"bonds_to_the_centre": [{"ligand": "Cp", "count": 1, "binds": "by 5 of its 5 possible donor atoms", "distances_Å": {"Ir–C": [2.229, 2.241, 2.242, 2.26, 2.26]}, "sum_of_those_bonds'_orders": 1.54, "ligand's_intrinsic_charge_e": -0.31}, {"ligand": "CO", "count": 1, "distances_Å": {"Ir–C": 1.846}, "bond_order": 1.23, "relaxed_force_constant_N_per_m": 412, "ligand's_intrinsic_charge_e": -0.17}], "angles_degrees": {"C–Ir–Cp": [141]}, "centre's_charge_e": {"intrinsic": 0.48, "Bader": 0.36}, "centre's_intrinsic_spin_population": 1.3, "dipole_moment_D": 3.27, "highest_filled_level_eV": -5.59, "orbital_gap_eV": 2.76, "zero_point_energy_kJ_per_mol": 241.9, "entropy_at_298_K_J_per_mol_K": 377, "strongest_harmonic_infrared_bands_[cm⁻¹,km/mol]": [[531, 17], [543, 12], [825, 65], [1023, 26], [2082, 1202]], "atoms_Å": "Ir 0.000 0.000 0.000; C 2.228 -0.115 0.357; C 1.585 -1.145 1.095; C 0.714 -0.533 2.043; C 0.826 0.880 1.889; C 1.759 1.138 0.847; H 2.937 -0.258 -0.443; H 1.730 -2.204 0.956; H 0.101 -1.047 2.766; H 0.293 1.625 2.457; H 2.049 2.111 0.486; C -0.408 0.523 -1.723; O -0.599 0.874 -2.799"}}, {"species": "NH3", "name": "ammonia", "formula": "H3N", "smiles": "N", "spin": "singlet"}], "notes_on_the_results": {"doubts": ["In ωB97M-V the broken-symmetry singlet (a mixture of spins, with ⟨S²⟩ = 0.63 in ωB97M-V) of IrCp(CO) is only 8 kJ/mol higher, which is too little to be sure of its spin."]}, "run_times": ["search over shapes, conformers and spins, with the learned potential OrbMol-v2, 3 runs (4 to 17 atoms): 11 to 153 s each on 4 vCPUs (AMD EPYC).", "PBE0-D3(BJ) relaxations and vibrations, in the DFT code, 2 runs (13 to 17 atoms): 584 to 770 s each on 8 vCPUs (AMD EPYC).", "single points in four functionals, with PBE0's charges and bond orders, in the DFT code, 3 runs (13 to 17 atoms): 211 to 342 s each on 8 vCPUs (AMD EPYC, Intel Xeon).", "PBE0-D3(BJ) relaxations and vibrations, in the DFT code (4 atoms): 7 s on 4 vCPUs (AMD EPYC).", "single points in four functionals, with PBE0's charges and bond orders, in the DFT code (4 atoms): 15 s on 4 vCPUs (AMD EPYC).", "PBE0 single points without and with spin–orbit coupling, in the DFT code (17 atoms): 13 s on 8 vCPUs (AMD EPYC).", "CCSD(T) in a triple-zeta basis, and MP2 in a quadruple-zeta one, in the DFT code, 2 runs (13 to 17 atoms): 273 to 778 s each on 32 vCPUs (AMD EPYC).", "PBE0 single points without and with spin–orbit coupling, in the DFT code, 2 runs (4 to 13 atoms): 3 to 84 s each on 4 vCPUs (AMD EPYC).", "CCSD(T) in a triple-zeta basis, and MP2 in a quadruple-zeta one, in the DFT code, in which at least one calculation stopped for want of memory (13 atoms): 195 s on 16 vCPUs (AMD EPYC).", "CCSD(T) in a triple-zeta basis, and MP2 in a quadruple-zeta one, in the DFT code (4 atoms): 3 s on 4 vCPUs (AMD EPYC).", "PBE0-D3(BJ) single points of the two unrelaxed fragments, in the DFT code (13 atoms): 11 s on 8 vCPUs (AMD EPYC)."]}